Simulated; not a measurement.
{"formula": "BaInBi", "space_group": "Pnma", "property": "Bader charges", "method": {"name": "r²SCAN+rVV10, with Bader's analysis of the density", "program": "our DFT code", "known_error": "In our tests on over 100 crystals, our DFT code's and VASP's mean charges of an element differed by 0.01 e in the median, and by about 0.3 e at most, in perchlorates, where our DFT code's match a calculation with all the electrons."}, "notes": ["A Bader charge is not an oxidation state: in a salt it's usually smaller, and in an alloy it also counts how the atoms share the space.", "Our own script averages the atoms' charges, and gives any maximum of the density on a bond between two like atoms of a non-metal or metalloid to those atoms.", "The values leave out spin–orbit coupling.", "The remaining notes are on the crystal's structure and ground state.", "Without spin–orbit coupling, the gap in r²SCAN+rVV10 of a compound of Pb, Bi or Po can be far wider than the real one, as it is in PbTe and Bi₂Te₃.", "With spin–orbit coupling a gap in r²SCAN+rVV10 is usually too narrow, so it needn't be nearer the real one than the gap without."], "values": {"mean_charges_e": {"Ba": 1.23, "In": -0.13, "Bi": -1.1}, "mean_basin_volumes_Å3": {"Ba": 31.9, "In": 30.4, "Bi": 50.3}}, "structure": {"cell": {"a": 15.965, "b": 4.614, "c": 6.114}, "sites": [["Ba", "4c", 0.1462, 0.25, 0.1407], ["In", "4c", 0.0108, 0.25, 0.7186], ["Bi", "4c", 0.3658, 0.25, 0.1234]], "relaxed_in": "r²SCAN+rVV10", "starting_structure": "a calculated one from the Alexandria database"}, "ground_state": {"method": "r²SCAN+rVV10", "program": "our DFT code", "energy_above_hull_meV_per_atom": 115, "magnetic_order": "none"}, "notes_on_the_results": {"notes": ["The remaining notes are on the crystal's structure and ground state.", "Another structure of this formula, one from Alexandria in space group P3m1, lies 67 meV per atom below the crystal."]}, "run_times": {"this_property": ["Our DFT code, r²SCAN+rVV10 single point with Bader charges (12 atoms, 84 k-points): 65 s on 4 vCPUs (Intel Xeon)."]}}